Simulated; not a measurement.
{"formula": "Cu2HgSnTe2S2", "space_group": "Fmm2", "property": "relaxed structure and formation energy", "method": {"name": "r²SCAN+rVV10", "program": "dft", "known_error": "On compounds with a large volume per atom in our tests, it missed measured formation enthalpies by 0.06 eV per atom and volumes by 1.7% on average. Its competing phases and elements may have used one too. Put on one zero, their energies agreed within 0.13 meV per atom in nine of ten, but about one magnetic run in fifty ended in another state."}, "notes": ["A learned potential took the relaxation's first steps, and DFT finished it. No distortion of lower symmetry was looked for, except any that an order of spins or orbitals brings, so the crystal may be unstable against one.", "The values with spin–orbit coupling rest on a further run, with no atom moved. All the others leave it out.", "The hull is built from a list of measured and predicted phases of these elements, in the same method. Most of those were relaxed by a learned potential and then loosely by DFT, which in a few left the potential's cell as it was.", "In our tests the cohesive energies of 22 transition metals missed by 0.4 eV per atom on average, and a compound carries its elements' errors in proportion.", "The states at the Fermi level are averaged over about 0.1 eV.", "Our list of phases has no other structure of this formula, so none was compared.", "r²SCAN+rVV10 puts Cu's and Ag's filled d levels too high, so such a compound's gap is typically 0.6 to 1.1 eV too narrow, and can close."], "values": {"formation_energy_eV_per_atom": -0.231, "energy_above_hull_meV_per_atom": 78, "cohesive_energy_eV_per_atom": 3.18, "band_gap_eV": 0.0, "states_at_fermi_level_per_eV_per_atom": 0.04, "unenhanced_sommerfeld_coefficient_mJ_per_K2_per_mol_of_atoms": 0.09, "density_g_per_cm3": 6.31, "volume_Å3_per_atom": 25.2, "magnetic_order": "none", "formation_energy_with_spin_orbit_eV_per_atom": -0.231, "band_gap_with_spin_orbit_eV": 0.0, "states_at_fermi_level_with_spin_orbit_per_eV_per_atom": 0.03, "dimensions_of_bonding": 3, "is_polar": true, "nearest_neighbours_Å": {"Cu–S": 2.32, "Sn–S": 2.48, "Cu–Te": 2.56, "Hg–S": 2.63}, "neighbours": {"Cu": "2 S at 2.32 Å (129° apart) and 2 Te at 2.56 Å [CuS₂Te₂ tetrahedron, angles 103 to 129°]", "Hg": "2 S at 2.63 Å and 2 Te at 2.78 Å [HgS₂Te₂ tetrahedron, angles 99 to 112°]", "Sn": "2 S at 2.48 Å (106° apart) and 2 Te at 2.74 Å [SnS₂Te₂ tetrahedron, angles 98 to 113°]", "Te": "2 Cu at 2.56 Å, 1 Sn at 2.74 Å and 1 Hg at 2.78 Å", "S": "2 Cu at 2.32 Å, 1 Sn at 2.48 Å and 1 Hg at 2.63 Å"}, "shortest_distances_of_other_pairs_Å": {"Cu–Hg": 3.86, "Cu–Sn": 3.87}, "lowest_mixture_of_other_formulas": [{"formula": "Cu3SnS4", "space_group": "I-42m", "share_of_atoms": 0.5, "formation_energy_eV_per_atom": -0.438, "structure_is_from": "Alexandria"}, {"formula": "HgTe", "space_group": "F-43m", "share_of_atoms": 0.25, "formation_energy_eV_per_atom": -0.161, "structure_is_from": "the Materials Project"}, {"formula": "Cu5Sn2Te7", "space_group": "C2", "share_of_atoms": 0.175, "formation_energy_eV_per_atom": -0.16, "structure_is_from": "the Materials Project"}, {"formula": "SnTe", "space_group": "Fm-3m", "share_of_atoms": 0.075, "formation_energy_eV_per_atom": -0.283, "structure_is_from": "the Materials Project"}], "energy_above_that_mixture_meV_per_atom": 78}, "structure": {"cell": {"a": 8.352, "b": 8.325, "c": 11.6}, "sites": [["Cu", "8b", 0.25, 0.25, 0], ["Hg", "4a", 0, 0, 0.2145], ["Sn", "4a", 0, 0, 0.7156], ["Te", "8d", 0.2477, 0, 0.8709], ["S", "8c", 0, 0.2385, 0.5868]], "relaxed_in": "r²SCAN+rVV10", "before_relaxation": {"source": "a calculated one from the Open Quantum Materials Database", "space_group": "Fmm2", "cell": {"a": 8.451, "b": 8.461, "c": 11.759}, "sites": [["Cu", "8b", 0.25, 0.25, 0], ["Hg", "4a", 0, 0, 0.2182], ["Sn", "4a", 0, 0, 0.7146], ["Te", "8d", 0.246, 0, 0.8726], ["S", "8c", 0, 0.2397, 0.5872]]}}, "notes_on_the_results": {"notes": ["Through its 2 Te and 2 S, Cu shares corners with 4 Cu (Cu–Te/S–Cu 109 to 128°), 4 Hg and 4 Sn. Through its 2 Te and 2 S, Hg shares corners with 8 Cu and 4 Sn. Through its 2 Te and 2 S, Sn shares corners with 8 Cu and 4 Hg.", "The formation energy is relative to fcc Cu, solid Hg, grey Sn, trigonal Te and orthorhombic S₈.", "No lower state came from starting with parallel spins.", "It has no gap, as the valence and conduction bands overlap, by at least 0.23 eV.", "With spin–orbit coupling it has no gap, as the valence and conduction bands overlap by at least 0.21 eV. Without it there is none, as they overlap by at least 0.23 eV. The two overlaps come from different k-points, so a change in them needn't all be the coupling's."]}, "run_times": {"relaxation_and_ground_state": ["The learned potential PET-MAD, first guess at the structure, which DFT may not use (8 atoms): 10 s on 4 vCPUs (Intel Xeon).", "r²SCAN+rVV10 single point, 5 runs (8 atoms): from 17 s (144 k-points, light settings) to 69 s (432 k-points) on 4 vCPUs, summing to 2.7 min.", "r²SCAN+rVV10 relaxation (8 atoms, 200 k-points, 5 steps): 11 s on 16 vCPUs (AMD EPYC).", "r²SCAN+rVV10 single point with band energies, 2 runs (8 atoms, 245 k-points): 19 s (bands at 183 k-points) and 43 s (bands at 602 k-points) on 16 vCPUs (AMD EPYC).", "r²SCAN+rVV10 single point with band energies (8 atoms, 245 k-points, bands at 11 k-points): 24 s on 4 vCPUs (AMD EPYC).", "r²SCAN+rVV10 single point with density of states (8 atoms, 5×5×5 k-mesh, 10×10×10 k-mesh for the density of states): 19 s on 16 vCPUs (AMD EPYC).", "r²SCAN+rVV10+SOC single point with density of states (8 atoms, 5×5×5 k-mesh, 10×10×10 k-mesh for the density of states): 1.8 min on 16 vCPUs (AMD EPYC).", "r²SCAN+rVV10+SOC single point with band energies (8 atoms, 5×5×5 k-mesh, bands at 11 k-points): 17 s on 16 vCPUs (AMD EPYC).", "Together these used 71 vCPU-minutes."]}}